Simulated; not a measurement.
{"material": "amorphous Sn₅₈In₃₁Ge₁₁ oxide", "nominal_atomic_percent": {"Ge": 3.87, "In": 10.9, "O": 64.85, "Sn": 20.39}, "how_its_cells_were_made": "The learned potential PET-MAD-S 1.6 cooled 6 melts of about 100 atoms (starting temperature 3500 to 4100 K) at 77 to 91 K/ps, with its pressure corrected to DFT's, to 45% of their starting temperature, and then to 300 K in a few ps. VASP, in r²SCAN+rVV10 without spin, then relaxed each glass's atoms and volume at 0 K. Springs kept the hot anions from pairing. So fast a quench leaves more disorder than a real glass has, and the composition may really crystallise or unmix.", "cell": "Number 1 of 6. One cell's values scatter about the glass's.", "atoms_in_the_cell": {"Ge": 4, "In": 10, "O": 63, "Sn": 20}, "structure": {"method": "A learned potential's quench, last relaxed in r²SCAN+rVV10 by our DFT code.", "cubic_cell_side_angstrom": 10.799, "positions_angstrom": {"Ge": [[8.15, 9.22, 10.76], [2.8, 10.34, 10.43], [4.09, 6.37, 5.41], [0.83, 4.64, 10.55]], "In": [[3.06, 10.5, 5.04], [0.81, 8.28, 5.71], [0.2, 1.14, 9.99], [8.79, 10.51, 7.41], [5.85, 5.47, 7.94], [3.91, 2.31, 9.45], [7.23, 5.13, 4.64], [2.81, 7.83, 2.49], [8.4, 5.95, 0.06], [2.66, 4.45, 2.86]], "O": [[8.14, 1.7, 7.73], [9.91, 5.34, 7.8], [4.72, 3.6, 7.65], [7.05, 2.63, 0.83], [6.39, 0.93, 3.08], [4.2, 6.86, 1.1], [7.0, 10.27, 0.89], [2.32, 7.61, 9.94], [7.54, 10.23, 5.67], [9.47, 8.16, 9.31], [1.08, 9.96, 10.12], [1.7, 9.08, 3.96], [1.13, 3.58, 6.27], [6.54, 5.54, 1.08], [0.37, 6.26, 5.48], [0.58, 0.39, 2.39], [9.89, 1.27, 5.36], [9.16, 2.06, 2.9], [2.99, 5.37, 6.41], [1.5, 6.13, 3.07], [5.77, 1.52, 8.8], [0.22, 3.11, 0.36], [1.27, 7.38, 7.64], [4.36, 6.74, 8.64], [7.72, 10.12, 9.26], [8.58, 4.02, 10.09], [7.47, 6.39, 8.9], [9.72, 9.27, 0.74], [6.14, 3.94, 3.25], [9.94, 7.7, 3.71], [8.86, 9.97, 3.48], [3.66, 3.61, 4.52], [9.02, 1.33, 10.71], [2.23, 4.98, 0.75], [2.36, 1.28, 10.41], [1.83, 4.82, 9.05], [7.44, 7.75, 0.59], [9.29, 4.94, 1.85], [1.01, 8.17, 1.49], [7.73, 7.01, 6.09], [1.71, 1.34, 5.14], [7.3, 4.09, 7.25], [3.37, 9.72, 1.15], [10.7, 0.19, 8.01], [5.15, 8.84, 2.83], [4.04, 6.41, 3.66], [10.59, 6.08, 10.53], [6.98, 2.39, 5.14], [4.0, 3.01, 2.06], [7.19, 7.07, 3.57], [2.12, 9.73, 6.69], [3.94, 7.97, 6.12], [10.71, 2.76, 8.47], [4.64, 4.22, 10.25], [4.99, 1.05, 0.32], [2.55, 1.92, 7.77], [0.75, 3.63, 3.28], [3.79, 9.84, 9.06], [9.64, 8.7, 6.47], [4.62, 1.57, 5.89], [9.15, 4.6, 4.72], [3.89, 0.61, 3.42], [5.57, 5.55, 5.84]], "Sn": [[6.27, 2.27, 7.01], [3.19, 3.2, 6.36], [0.26, 1.8, 3.73], [1.06, 5.4, 7.14], [8.91, 7.09, 7.68], [8.26, 8.42, 4.73], [5.07, 10.61, 1.92], [8.94, 3.55, 8.22], [0.4, 8.08, 10.39], [5.98, 7.24, 2.0], [5.58, 3.86, 1.27], [10.48, 5.53, 3.62], [8.07, 0.92, 4.24], [0.68, 1.63, 6.9], [3.46, 5.95, 10.25], [10.66, 9.35, 2.61], [5.08, 2.28, 3.92], [9.05, 3.04, 1.12], [3.07, 8.32, 7.98], [6.95, 1.01, 10.35]]}}, "density": {"method": "The volume that VASP's r²SCAN+rVV10 gave after the learned potential's quench.", "known_error": "It was 4% from the measured density (root mean square) in 45 oxide glasses and dense films.", "g_per_cm3": 6.36}, "thermal_conductivity": {"method": "Calculated by the harmonic theory of Allen and Feldman, in r²SCAN+rVV10 without spin, by our plane-wave PAW DFT code. That relaxed the cell's atoms again at its volume, to 0.003 eV/Å, and found its force constants by perturbation theory, at 500 eV and Γ. They were interpolated to 4×4×4 wavevectors, with the long-ranged forces of the Born charges. A mode's diffusivity sums its couplings to the others by the heat flux, and we gave that sum's delta function a Gaussian's standard deviation of 1.1 meV, which is four spacings of the lower half of the modes. The modes have Bose–Einstein statistics, and the structure is frozen at every temperature. Anharmonicity, the long free paths of sound waves, any electrons' heat and a film's interfaces are left out.", "known_error": "It usually reads low, and it failed its check on films. For about 55 bulk oxide glasses at room temperature, it gave a median 0.8 of the measured value, and 0.65 to 1.1 for eight in ten. About a quarter of those were measured as diffusivities, which we multiplied by our own heat capacities. For 19 oxide and nitride films the median was 0.8 too, but that range was 0.5 to 1.6, and it predicted the changes between one laboratory's films no better than assuming none. In–Zn and In–Ga–Zn oxides read 0.45 to 0.75, and no oxide of Hf or Zr could be checked. Other temperatures are nearly unchecked, and the cold values can be much lower still, as Si₃N₄'s was at 100 K.", "at_300_k_w_per_m_k": 0.767, "along_x_y_and_z_at_300_k_w_per_m_k": [0.78, 0.744, 0.777], "by_temperature_w_per_m_k": {"100 K": 0.423, "150 K": 0.559, "200 K": 0.653, "250 K": 0.72, "300 K": 0.767, "400 K": 0.826, "500 K": 0.858, "600 K": 0.877}}, "dielectric_response": {"method": "Perturbation theory in r²SCAN+rVV10 by our DFT code, on a shifted 2×2×2 mesh, with the ions' part from the harmonic modes at Γ. One soft mode can dominate that part in a cell.", "known_error": "These weren't themselves checked against measurements. In 356 oxide cells both constants were a median 2% above those of a method in VASP, whose static constant erred by about 25% against measured oxides. That one was 1.6 to 1.8 times too high for five of nine films with much La or Zr, and only 0.4 to 0.6 of the four highest measured constants, those of Nb₂O₅, SrTa₂O₆, LaLuO₃ and a bismuth borate.", "electronic_dielectric_constant": 4.16, "static_dielectric_constant": 13.6, "mean_born_charges_e": {"Ge": 3.51, "In": 3.39, "O": -2.05, "Sn": 4.05}}, "run_times": ["r²SCAN+rVV10 relaxation, perturbation theory with a field and Allen–Feldman sums in our DFT code (97 atoms): 703 s on 16 vCPUs (AMD EPYC)."]}